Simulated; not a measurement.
{"formula": "Sc4RhPt3", "space_group": "P4/mmm", "property": "plasma frequency and Fermi velocity", "method": {"name": "r²SCAN", "program": "The DFT code and BoltzTraP2 26.3.1", "known_error": "In our tests on 28 metals, its plasma frequencies missed the measured ones by 13% in the median and were mostly too high, most of all in the magnets Fe and FeSn, at 1.7 and 2.6 times the measured."}, "notes": ["BoltzTraP2 interpolated the bands from 356 irreducible k-points. The sums over the Fermi surface are at 300 K, without spin–orbit coupling. The plasma frequency is Drude's, unscreened. All electrons are taken to have one mean free path λ, which isn't calculated. Correlations that make electrons heavier are left out."], "values": {"plasma_frequency_eV": 6.6, "rms_fermi_velocity_1e5_m_per_s": 7.45, "resistivity_times_mean_free_path_1e-16_ohm_m2": 8.72, "lowest_plasma_frequency_eV": 6.58, "highest_plasma_frequency_eV": 6.64, "resistivity_times_mean_free_path_along_best_axis_1e-16_ohm_m2": 8.52, "resistivity_times_mean_free_path_along_worst_axis_1e-16_ohm_m2": 8.82}, "structure": {"cell": {"a": 4.61, "c": 6.566}, "sites": [["Sc", "4i", 0, 0.5, 0.2491], ["Rh", "1a", 0, 0, 0], ["Pt", "1b", 0, 0, 0.5], ["Pt", "1c", 0.5, 0.5, 0], ["Pt", "1d", 0.5, 0.5, 0.5]], "relaxed_in": "r²SCAN", "starting_structure": "a calculated one from the Alexandria database"}, "ground_state": {"method": "r²SCAN", "program": "dft", "energy_above_hull_meV_per_atom": 18, "magnetic_order": "none"}, "notes_on_the_results": {"notes": ["The plasma frequency is 6.58 eV in the ab plane and 6.64 along c, with a root mean square of 6.60. On their own k-mesh, these sums have 0.52 states per eV and atom at the Fermi level.", "The resistivity times λ is 8.82 × 10⁻¹⁶ Ω m² in the ab plane and 8.52 along c, with a harmonic mean of 8.72."]}, "run_times": {"this_property": ["r²SCAN single point with band energies, 2 runs (8 atoms, 288 k-points): 12 s (bands at 60 k-points) and 17 s (bands at 144 k-points) on 4 vCPUs (AMD EPYC).", "r²SCAN single point with band energies, 3 runs (8 atoms, 288 k-points): from 7 s (bands at 356 k-points) to 12 s (bands at 320 k-points) on 16 vCPUs (AMD EPYC), summing to 30 s.", "BoltzTraP2, band interpolation and Boltzmann transport, 3 runs (8 atoms): from 10 s (7 bands, 60 irreducible k-points) to 13 s (8 bands, 356 irreducible k-points) on 4 vCPUs (AMD EPYC), summing to 33 s.", "Together these used 12 vCPU-minutes."]}}